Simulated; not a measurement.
{"formula": "C4H20MnN2O10S2", "space_group": "P-1", "property": "relaxed structure and formation energy", "method": {"name": "r²SCAN+U+rVV10 (U = 1.7 eV on Mn)", "program": "dft", "known_error": "On molecular and organic crystals with hydrogen in our tests, none with a Hubbard U, it put 14 formation energies 0.1 eV per atom below their measured enthalpies, and made volumes 5% too small, on average. Its competing phases and elements may have used one too. Put on one zero, their energies agreed within 0.13 meV per atom in nine of ten, but about one magnetic run in fifty ended in another state."}, "notes": ["The hull is built from a list of measured and predicted phases of these elements, in the same method. Most of those were relaxed by a learned potential and then loosely by DFT, which in a few left the potential's cell as it was.", "The energies of the metals with a U, and of O₂, F₂ and Cl₂, each have a shift that is fitted to measured formation enthalpies.", "The formation energy leaves out zero-point energy, which matters with so much hydrogen, and in our tests those of compounds rich in N–H bonds lay 0.06 to 0.19 eV per atom below their measured enthalpies.", "An organic compound can lie far above the hull and still keep, since its bonds change only over high barriers.", "The groups are judged by their atoms' distances, and leave out bonds to metals.", "A label such as H1 counts that element's sites, in the structure's order.", "Our list of phases has no other structure of this formula, so none was compared.", "Its gap is called direct or indirect in the zone of the magnetic cell, which is twice as large as the crystal's primitive cell and folds its bands.", "In our tests on oxides of divalent Mn or Ni, the gap in r²SCAN with a U was mostly too narrow, by up to 1.8 eV.", "r²SCAN+U+rVV10 can choose the wrong magnetic order, or give one to a crystal that really has none."], "structure": {"cell": {"a": 5.413, "b": 6.613, "c": 9.799, "alpha": 106.69, "beta": 96.28, "gamma": 100.02}, "sites": [["N", "2i", 0.0968, 0.9025, 0.3734], ["H", "2i", 0.0165, 0.3871, 0.5798], ["H", "2i", 0.0588, 0.1279, 0.7097], ["H", "2i", 0.1019, 0.6489, 0.8029], ["H", "2i", 0.1693, 0.4544, 0.1652], ["H", "2i", 0.2149, 0.8146, 0.5558], ["H", "2i", 0.2006, 0.2166, 0.3611], ["H", "2i", 0.2403, 0.8447, 0.3199], ["H", "2i", 0.3465, 0.1773, 0.5213], ["H", "2i", 0.4383, 0.5222, 0.7478], ["H", "2i", 0.467, 0.7713, 0.7767], ["Mn", "1a", 0, 0, 0], ["C", "2i", 0.0407, 0.785, 0.4787], ["C", "2i", 0.17, 0.1403, 0.4445], ["O", "2i", 0.0509, 0.3188, 0.1551], ["O", "2i", 0.2376, 0.1131, 0.857], ["O", "2i", 0.3423, 0.9726, 0.129], ["O", "2i", 0.3565, 0.6299, 0.7213], ["O", "2i", 0.4217, 0.688, 0.2248], ["S", "2i", 0.4767, 0.7813, 0.1004]], "relaxed_in": "r²SCAN+U+rVV10 (U = 1.7 eV on Mn)", "before_relaxation": {"source": "a measured one from the Crystallography Open Database", "space_group": "P-1", "cell": {"a": 5.423, "b": 6.696, "c": 9.93, "alpha": 104.87, "beta": 95.92, "gamma": 99.6}, "sites": [["N", "2i", 0.0916, 0.9061, 0.3738], ["H", "2i", 0.0254, 0.3637, 0.5727], ["H", "2i", 0.044, 0.114, 0.692], ["H", "2i", 0.078, 0.65, 0.822], ["H", "2i", 0.145, 0.436, 0.151], ["H", "2i", 0.1831, 0.8, 0.5428], ["H", "2i", 0.2037, 0.2105, 0.3743], ["H", "2i", 0.216, 0.858, 0.332], ["H", "2i", 0.3271, 0.1616, 0.5094], ["H", "2i", 0.43, 0.539, 0.736], ["H", "2i", 0.445, 0.742, 0.764], ["Mn", "1a", 0, 0, 0], ["C", "2i", 0.0319, 0.7848, 0.4767], ["C", "2i", 0.1715, 0.1354, 0.4442], ["O", "2i", 0.0467, 0.3212, 0.1366], ["O", "2i", 0.238, 0.0986, 0.8526], ["O", "2i", 0.3392, 0.9767, 0.1305], ["O", "2i", 0.3543, 0.6292, 0.7244], ["O", "2i", 0.4268, 0.699, 0.229], ["S", "2i", 0.4812, 0.7946, 0.1074]]}}, "values": {"formation_energy_eV_per_atom": -0.812, "energy_above_hull_meV_per_atom": 105, "band_gap_eV": 4.79, "gap_is_direct": false, "least_direct_gap_eV": 4.81, "density_g_per_cm3": 1.91, "volume_Å3_per_atom": 8.36, "magnetic_order": "antiferromagnetic", "kind_of_order_is_decided_in_this_method": true, "net_moment_μB_per_formula_unit": 0.0, "covalent_groups_of_non_metals_per_formula_unit": {"C4H12N2": 1, "H2O": 4, "SO3": 2}, "dimensions_of_bonding": 1, "is_polar": false, "nearest_neighbours_Å": {"H–O": 0.98, "N–H": 1.05, "H–C": 1.09, "O–S": 1.54, "Mn–O": 2.17}, "neighbours": {"N": "2 H at 1.05 Å (105° apart) and 2 C at 1.49 Å (C–N–C 112°)", "H1, H5, H6 and H8": "1 C at 1.09 Å", "H2 and H7": "1 N at 1.05 Å, facing 1 O at 1.69 to 1.70 Å (N–H···O 160 to 165°)", "H3": "1 O at 0.99 Å, facing 1 O at 1.67 Å (O–H···O 170°)", "H4, H9 and H10": "1 O at 0.98 Å, facing 1 O at 1.75 to 1.78 Å (O–H···O 165 to 178°)", "Mn": "6 O (2 at 2.17, 2 at 2.19 and 2 at 2.20 Å) [MnO₆ octahedron, angles 86 to 94°]", "C1 and C2": "2 H at 1.09 Å (109 to 110° apart), 1 N at 1.49 Å and 1 C at 1.51 Å (N–C–C 109 to 111°)", "O1": "2 H at 0.98 and 0.99 Å (109° apart) and 1 Mn at 2.17 Å", "O2 and O3": "1 S at 1.54 Å and 1 Mn at 2.19 to 2.20 Å (S–O–Mn 125 to 128°)", "O4": "2 H at 0.98 Å (106° apart)", "O5": "1 S at 1.55 Å", "S": "3 O (2 at 1.54 and 1 at 1.55 Å)"}, "lowest_mixture_of_other_formulas": [{"formula": "H2O", "space_group": "R-3", "share_of_atoms": 0.462, "formation_energy_eV_per_atom": -1.085, "structure_is_from": "the Materials Project"}, {"formula": "(NH4)2SO4", "space_group": "Pna2_1", "share_of_atoms": 0.385, "formation_energy_eV_per_atom": -0.934, "structure_is_from": "the Materials Project"}, {"formula": "C", "share_of_atoms": 0.103}, {"formula": "MnS", "space_group": "Fm-3m", "share_of_atoms": 0.051, "formation_energy_eV_per_atom": -1.107, "structure_is_from": "the Materials Project"}], "energy_above_that_mixture_meV_per_atom": 105}, "measured": ["Measured at an unlisted temperature: a = 5.423 Å, b = 6.696 Å, c = 9.930 Å, α = 104.87°, β = 95.92° and γ = 99.60° (Tiwari et al., RSC Advances, 2015; COD 7223142). The relaxed volume is 4.0% smaller. In the measured cell, the relaxed fractional coordinates put every atom but H within 0.19 Å of its measured place, and every H within 0.24 Å. A measured place of H is often rough, above all where it was found with X-rays, which hardly see H and put it too near the atom that it is bonded to.", "Measured: volume 8.71 Å³/atom (296 K, diffraction)."], "notes_on_the_results": {"notes": ["DFT reaches this structure both by itself and after a learned potential has taken the relaxation's first steps. No distortion of lower symmetry was looked for, except any that an order of spins or orbitals brings, so the crystal may be unstable against one.", "Through its 6 O, Mn shares corners with 4 S. Through its 3 O, S shares corners with 2 Mn. That count leaves out N and C.", "The strongest bonds, judged by their lengths, form chains and separate C₄H₁₂N₂ and H₂O groups, and the shortest contact between those is H–O at 1.67 Å. Between atoms other than H it is O–O at 2.66 Å.", "The formation energy is relative to N₂ molecules, H₂ molecules, Mn's fitted energy, graphite, O₂'s fitted energy and orthorhombic S₈.", "The relaxed crystal is itself among the listed phases, and the Materials Project or the COD lists a sample in its space group.", "Occupations of the d shells' natural orbitals, out of 1 for each spin, with U = 1.7 eV on Mn: Mn, majority 1.00 × 3, 0.99 × 2 and minority 0.08 × 2, 0.02 × 2, 0.01."]}, "run_times": {"relaxation_and_ground_state": ["The learned potential PET-OMat, first guess at the structure, which DFT may not use (39 atoms): 14 s on 4 vCPUs (AMD EPYC).", "r²SCAN+U+rVV10 single point, 15 runs (spin-polarised): from 9 s (39 atoms, 40 k-points, light settings) to 20 s (78 atoms, 20 k-points, light settings) on 16 vCPUs (AMD EPYC), summing to 3.6 min.", "r²SCAN+U+rVV10 relaxation, 5 runs (spin-polarised): from 27 s (39 atoms, 24 k-points, 9 steps) to 70 s (78 atoms, 72 k-points, 2 steps) on 16 vCPUs (AMD EPYC), summing to 4.0 min.", "r²SCAN+U+rVV10 single point with band energies, 2 runs (78 atoms, 72 k-points, spin-polarised): 65 s (bands at 29 k-points) and 2.1 min (bands at 80 k-points) on 16 vCPUs (AMD EPYC).", "Together these used 2.9 vCPU-hours."]}}